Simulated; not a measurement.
{"property": "capture of carriers at a defect's level", "host": "wurtzite AlN", "formula": "AlN", "space_group": "P6_3mc", "defect": "Be on a site of Al next to Li on a site of Al", "symbol": "Be_Al–Li_Al", "level": "(+1/0)", "method": "Every value is calculated by DFT, and not measured, in our plane-wave PAW DFT code. Each is under its method's name: the screened hybrid HSE06; DD-r²SCAN, which is r²SCAN with a share of 1/ε∞ = 0.236 of unscreened exact exchange; the middle-range hybrid HISS; or plain r²SCAN, whose gap is too narrow. The cell has 160 sites, on r²SCAN's lattice, with one mean-value k-point and smooth cutoffs centred on 480 eV (HSE06 and HISS) and 510 eV (DD-r²SCAN and r²SCAN). Each charge's start came from a search of many sites, shapes and spins in r²SCAN and HSE06, on an earlier build. HSE06 relaxed those starts. To find two states that a downhill path joins, one charge's structure is then given the other charge and relaxed. Each method relaxed both states at those spins, and followed each along the line through the minima, with closed shells kept unpolarised. Lower electronic states were searched for at both minima's structures, and not at the other points. The points take a looser SCF tolerance than the default, which moved a test's energy by under 0.2 meV. Where the carrier leaves its orbital on the defect, the difference of the two curves is extended as a straight line. Levels have Kumagai and Oba's correction (Phys. Rev. B 89, 195205), and count from that method's own band edges. The ions beyond the cell are added, as a second vibration that a point charge displaces, to the relaxation energies, Huang–Rhys factors, light, barriers and cross-sections. Cross-sections follow Alkauskas, Yan and Van de Walle (Phys. Rev. B 90, 075202), on each method's anharmonic curves. All take HSE06's electron–phonon coupling with the bands within 26 meV of the edge, uncorrected for the cell's charge, and a point charge's Sommerfeld factor at HSE06's harmonic mean mass. That analysis is by our own code. There is no spin–orbit coupling, dispersion term, vibrational entropy or narrowing of the gap by vibrations.", "lab_check": {"result": "This kind missed most of the marks that were set before it was compared with measurements. Only its levels passed. The figures are HSE06's, mostly for Si, Ge and GaN, and no gate oxide or silicon nitride was checked.", "levels": "Passed in HSE06 and DD-r²SCAN, and missed in the other two. 55 of 57 were found, and missed by 0.13 eV on average (10% of the gap), and by up to 0.67. DD-r²SCAN's missed by 0.13, HISS's by 0.18 and r²SCAN's by 0.28. Differences within a host missed by 0.14 eV, which is 90% of their mean size, though those over 0.2 eV had the right sign in 93% of pairs. The only three in oxides (Ga₂O₃ and ZnO) were all about 0.4 eV too shallow (34 to 71% of their depth). HSE06's gaps of GaN and AlN are 8% too narrow, and the other hybrids' 5 to 16% too wide. Oxides' gaps may be further off.", "relaxation_energies": "Missed. 20 were too large by 0.17 eV on average (53% of the measured mean), as an offset and not a factor, and the other hybrids' were larger still. In GaN about 0.07 eV of that comes from how the measured ones are defined. Changes within a host were good to 28%, and those over 0.1 eV had the right sign in 96% of pairs. Ten phonon energies were 37% too low, largely as they leave out the ions beyond the cell.", "light": "Missed. All 16 energies were too low, by 0.45 eV on average (17%; DD-r²SCAN's missed by 12% and HISS's by 11%) and by up to 1.3 in ZnO, though changes over 0.2 eV within a host all had the right sign. Ten widths in GaN were within 11% on average, but their order was unreliable.", "cross_sections": "Missed badly. 30 of 44 got a value. The 16 that release under three times their relaxation energy were off by a median factor of 10, and by up to 10⁵. The other 14 were off by a median factor of about 6,000, and by up to 10¹⁰ or more, nearly all too low, as were all 7 at attractive centres.", "barriers": "Missed. The cross-sections' own had a value for only 11, which missed by 0.02 eV on average, or as much as their size. Of the 16 classical barriers on the curves, 8 were under 0.1 eV, and the rest were 0.12 to 2.3 eV. So a high barrier or a small cross-section here doesn't show that the real capture is slow."}, "known_error": "A random sample, of 69 levels of 25 defects, was repeated in HSE06 in a cell about twice as large, at one k-point. In gaps over 2 eV the levels moved by 0.3% of the gap on average, the relaxation energies by 1.5% of their mean and the barriers by 5% of theirs. In narrower gaps those were 1.3%, 7% and 27%, the last mostly in a few cases. Cross-sections typically moved under twofold, but at worst by over 10⁵ (in Ge). By the later, fuller set of those repeats, about one in nine distances between the minima, and one in seven Huang–Rhys factors, moved by 10% or more. Searching 26 crossings in all coordinates changed their barriers by about 20% of their mean, and lowered 5 by over 0.1 eV. In a small cell, VASP's HSE06 repeated 172 sums of the two relaxation energies to 0.3% of their mean in the wider gaps, and to 0.5% in the narrower. In one more it ended in another electronic state, and was 55% higher. A barrier that rests on an extended curve is rough. Searching 61 defects again, with three times the random moves, found a lower state at 7 of their 183 stable charges (4%).", "definitions": "Q is the mass-weighted distance along the straight line from the higher charge's minimum (x = 0) to the lower's (x = 1). A charge's relaxation energy is its energy at the other's structure above its own minimum. Its phonon energy is from the cell's curvature along Q about that minimum, and its Huang–Rhys factor counts the phonons in its relaxation. A barrier on the curves is the least classical energy at which the two states meet, with the carrier at its band's edge. Tunnelling or a crossing off the line can make a real activation energy far lower, and a repulsive centre's field adds to it. Marcus's is (released − λ)²/4λ, for the mean relaxation energy λ, where the two are within twofold. A capture is inverted if it releases more than the final charge's relaxation energy. Light's energies are vertical ones, between the level and that band's edge. They're given where they lie in the gap and both charges keep the carrier on the defect, and don't show that it glows. A width is at half height, for a Gaussian. It takes one vibration along the line for all those in the cell, and so is narrower than they would give wherever soft and stiff ones both take part. A cross-section is for direct capture by many phonons alone, into one final structure, and is the coefficient over √(3kT/m), with the density-of-states mass. It leaves out capture through excited or hydrogen-like states, other vibrations, Auger capture and light, so a real one can be far larger. The carrier is taken to be in its band, though many oxides trap holes by themselves. A host's atom between the sites, with an empty site beside it, has sometimes just swung aside by about 1 Å, with its bonds whole. A small v is a vacancy.", "notes_with_values_in_HSE06_unless_they_name_another_method": ["Some of these results are doubtful; see the notes after them."], "band_gap_eV": {"HSE06": 5.59, "DD-r²SCAN": 6.65, "HISS": 6.62, "r²SCAN": 4.91}, "level_above_valence_band_eV": {"HSE06": 0.54, "DD-r²SCAN": 1.06, "HISS": 0.98, "r²SCAN": 0.13}, "distance_between_the_minima_u½Å": {"HSE06": 1.29, "DD-r²SCAN": 1.34, "HISS": 1.37, "r²SCAN": 1.01}, "longest_move_of_an_atom_Å": {"HSE06": 0.21, "DD-r²SCAN": 0.21, "HISS": 0.22, "r²SCAN": 0.2}, "part_of_each_relaxation_energy_from_ions_beyond_the_cell_eV": 0.2, "states": [{"charge": 1, "net_spin_μB": 2, "structure_in_HSE06": "One Be lies 0.42 Å from a 4-fold site of Al, with 3 N at 1.68 to 1.69 Å. One Li lies on a 4-fold site of Al, with 4 N at 1.98 to 2.17 Å. Those two atoms are 3.13 Å apart."}, {"charge": 0, "net_spin_μB": 3, "structure_in_HSE06": "One Be lies 0.42 Å from a 4-fold site of Al, with 3 N at 1.69 Å. One Li lies on a 4-fold site of Al, with 4 N at 1.91 to 2.24 Å. Those two atoms are 3.31 Å apart."}], "electron_capture": {"reaction": "Be_Al–Li_Al(+1) + e⁻ → Be_Al–Li_Al(0)", "centre": "attractive", "energy_released_eV": {"HSE06": 5.06, "DD-r²SCAN": 5.58, "HISS": 5.64, "r²SCAN": 4.77}}, "hole_capture": {"reaction": "Be_Al–Li_Al(0) + h⁺ → Be_Al–Li_Al(+1)", "centre": "neutral", "energy_released_eV": {"HSE06": 0.54, "DD-r²SCAN": 1.06, "HISS": 0.98, "r²SCAN": 0.13}}, "agreement_between_methods": {"the_level_lies": {"in the gap's lower half": "HSE06, DD-r²SCAN, HISS and r²SCAN"}}, "atoms_in_HSE06": {"bonds_and_near_distances_that_change_most_Å_from_+1_to_0": ["N6–Li1 2.168 → 1.915", "N3–Li1 2.098 → 2.240", "N5–Li1 2.114 → 2.220", "Al1–N6 1.918 → 1.836", "N6–Al2 1.896 → 1.835", "N6–Al3 1.896 → 1.835"], "columns": "atom | place at x = 0, in Å from the defect's middle | move to x = 1, in Å | moments at x = 0 and 1, in μB | Bader charges likewise", "nearest_atoms": ["Be1 | -0.80 1.33 -0.17 | 0.00 -0.01 0.00 | 0.00 0.04 | 1.72 1.72", "Li1 | 0.80 -1.33 0.17 | 0.14 -0.11 0.11 | 0.08 0.05 | 0.88 0.87", "N1 | -0.73 3.01 -0.37 | 0.00 0.00 0.00 | 0.03 0.06 | -2.44 -2.45", "N2 | -2.21 0.42 -0.36 | 0.00 0.00 0.00 | -0.01 0.03 | -2.47 -2.47", "N3 | 0.74 0.68 -0.42 | -0.01 -0.01 0.00 | 0.67 0.72 | -1.81 -1.79", "N4 | 0.84 -1.44 2.15 | -0.02 0.01 0.07 | 0.14 0.06 | -2.34 -2.41", "N5 | -0.90 -2.43 -0.43 | -0.01 0.00 -0.01 | 0.67 0.67 | -1.83 -1.82", "N6 | 2.57 -2.43 -0.43 | -0.10 0.06 0.03 | 0.66 0.03 | -1.84 -2.43", "N7 | -0.71 1.27 2.37 | 0.00 0.01 0.01 | -0.66 0.66 | -1.80 -1.81", "Al1 | 2.40 -2.33 -2.33 | 0.01 0.00 0.10 | 0.03 0.00 | 2.48 2.48", "Al2 | 4.00 -1.39 0.26 | -0.07 -0.05 -0.04 | 0.03 0.00 | 2.48 2.48", "Al3 | 2.39 -4.19 0.26 | 0.01 0.09 -0.04 | 0.03 0.00 | 2.48 2.48"]}, "host_crystal": {"primitive_cell_Å": ["3.1071 0.0000 0.0000", "-1.5536 2.6908 0.0000", "0.0000 0.0000 4.9789"], "supercell_matrix": [[-4, 0, 0], [1, -2, 2], [2, 5, 0]], "nearest_image_Å": 12.4, "means_over_directions_in_r²SCAN": {"optical_permittivity": 4.24, "static_permittivity": 8.23, "mean_longitudinal_optical_phonon_meV": 113}, "masses_of_one_band_and_valley_in_HSE06": {"electron": {"density_of_states": 0.3, "harmonic_mean": 0.3}, "hole": {"density_of_states": 1.6, "harmonic_mean": 0.64}}}, "notes_on_the_results": {"notes_with_values_in_HSE06_unless_they_name_another_method": ["The search for starts, in HSE06 or r²SCAN, met a state well under its own lowest Be_Al–Li_Al(+1), at this charge or another, in which the host had rearranged further or another defect had formed. That state wasn't taken as a start.", "In the search for starts Be_Al–Li_Al(+1) had another spin within 0.1 eV, so its spin is undecided.", "In r²SCAN the search's lowest Be_Al–Li_Al(+1) had a net spin of 4 μB, but that method's values here are at HSE06's spin.", "Be_Al–Li_Al(+1) has opposed moments, and may be a broken-symmetry stand-in for its true spin state.", "This Be_Al–Li_Al(0) lies 0.11 eV above the lowest that was found at that charge, and so is metastable. The level between the two charges' lowest states is at 0.43 eV from the valence band's edge.", "In HSE06, DD-r²SCAN, HISS and r²SCAN the carrier couldn't be followed, since in HSE06 another atom's moment also reverses between the two states, so there are no curves."]}, "run_times": ["HSE06 relaxation and search for lower electronic states in our DFT code, 4 runs (160 atoms): 23 to 32 s each on one H100.", "HSE06 in our DFT code: both charges' relaxations, the points of both curves, and the searches for lower electronic states (160 atoms): 221 s on one H100.", "HSE06 relaxation of the perfect supercell, and band edges in the primitive cell, in our DFT code (160 atoms): 16 s on one H200.", "HSE06 electron–phonon couplings with the band edges in our DFT code (160 atoms): 56 s on one H100.", "DD-r²SCAN in our DFT code: both charges' relaxations, the points of both curves, and the searches for lower electronic states (160 atoms): 236 s on one H100.", "DD-r²SCAN relaxation of the perfect supercell, and band edges in the primitive cell, in our DFT code (160 atoms): 17 s on one H200.", "HISS in our DFT code: both charges' relaxations, the points of both curves, and the searches for lower electronic states (160 atoms): 314 s on one H100.", "HISS relaxation of the perfect supercell, and band edges in the primitive cell, in our DFT code (160 atoms): 34 s on one H200.", "r²SCAN in our DFT code: both charges' relaxations, the points of both curves, and the searches for lower electronic states (160 atoms): 617 s on 32 vCPUs (Intel Xeon 6975P-C).", "r²SCAN relaxation of the perfect supercell, and band edges in the primitive cell, in our DFT code (160 atoms): 12 s on one H200."]}